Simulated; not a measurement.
{"formula": "Sr3CdRhO6", "space_group": "R-3c", "property": "refractive index and optical absorption", "method": {"name": "r²SCAN by independent particles, moved to HSE06's gap, without excitons, local fields, phonons or spin–orbit coupling", "program": "dft", "known_error": "We have no test on magnets, and in our tests on 54 other crystals with direct gaps over 1.2 eV, it missed the refractive index measured below the gap by 3% on average."}, "notes": ["The onsets share the error of HSE06's gap. In our one test on a magnet of a 4d or 5d metal HSE06's gap was about 2 eV wider than the measured one, and in 44 magnetic insulators of 3d metals it missed by 0.7 eV on average.", "Coordinates of k are in the reciprocal axes of the conventional cell.", "The remaining notes are on the crystal's structure and ground state.", "r²SCAN can choose the wrong magnetic order, or give one to a crystal that really has none."], "caution": "Some of these results are doubtful; see the notes after them.", "values": {"refractive_index_at_long_wavelengths": 2.49, "electronic_permittivity": 6.28, "refractive_index_at_589_nm": 0.93, "refractive_index_at_589_nm_by_polarisation": {"across c": 1.11, "along c": 0.5}, "birefringence_at_long_wavelengths": 0.603, "birefringence_at_589_nm": 0.818, "abbe_number": null, "onset_of_direct_absorption_at_1_per_μm_eV": 1.58, "onset_above_band_gap_eV": 0.18, "onset_of_direct_absorption_at_10_per_μm_eV": 1.63, "direct_absorption_at_589_nm_per_μm": 30, "efficiency_of_an_ideal_solar_cell_0.5_μm_thick_by_direct_absorption_percent": 22.6}, "structure": {"cell": {"a": 9.629, "c": 11.569}, "sites": [["Sr", "18e", 0.3639, 0, 0.25], ["Cd", "6a", 0, 0, 0.25], ["Rh", "6b", 0, 0, 0], ["O", "36f", 0.0221, 0.178, 0.3953]], "relaxed_in": "r²SCAN", "starting_structure": "a guess, made by putting other elements into another crystal's structure, and relaxing or resizing it with learned potentials"}, "ground_state": {"method": "r²SCAN", "program": "dft", "energy_above_hull_meV_per_atom": 0, "magnetic_order": "ferromagnetic"}, "notes_on_the_results": {"notes": ["Every transition is moved up by 1.43 eV, which makes the least direct gap 1.58 eV, as in HSE06. The band gap in HSE06 is 1.40 eV, and without phonons nothing is absorbed between the two.", "The transition across r²SCAN's least direct gap, at a point near k = (0, 0.59, 0.61), is weak: its Kane energy 2|p|²/m is 0.02 eV, as a mean over polarisations (0.02 across c and 0.00 along c). No transition at that point up to 3.0 eV higher has a mean Kane energy of 1 eV. But absorption is strong just above that gap, so the transition across the least direct gap doesn't describe the edge.", "The polarisations' onsets lie close together: their spread, from where one reaches 1 per μm to where all do, is 0.04 eV.", "Up to 9 eV, the mean ε₂, smoothed by 0.1 eV, has 5 peaks, of which the lowest in energy and the most prominent are 13 at 1.8 eV, 2.0 at 3.2 eV, 5.9 at 6.0 eV and 7.2 at 7.6 eV.", "Light of 589 nm lies above the direct gap, so the index there is the real part of a complex one, which we haven't tested and which can change fast with the wavelength. The mean index doesn't rise from 656 nm to 486, where it is 2.49 and 1.80, so it has no Abbe number.", "The mean indices, the absorption, its onsets and the efficiency are from n and k averaged over the three principal polarisations, whose permittivities are the eigenvalues of the complex tensor. The electronic permittivity is the mean of those eigenvalues in the static limit, and so needn't be the mean index squared. At 589 nm the three polarisations have indices of 0.51, 1.00 and 1.30, and coefficients 4πk/λ of 57, 23 and 9.5 per μm. The calculated state has less symmetry than the space group, so the principal polarisations aren't those that the space group singles out, and this spectrum is that of one domain. A figure across c is from ε averaged over that plane. Where the polarisations differ much, a real film or powder can be far from their mean, depending on its grains' size and orientation. For the first polarisation, ε₁ is negative, and a flat face would reflect 78% of the light, so the coefficient says how fast light dies away inside the crystal, and not how much of a beam is absorbed. Strong transitions at lower photon energies push at least one polarisation's ε₁ near or below zero there. Local fields and those transitions' lifetimes would move and weaken that resonance, so the values at this wavelength are only rough.", "Sunlight (AM1.5G) offers 32.8 mA/cm² above the band gap of 1.40 eV, of which a film 500 nm thick on a mirror, with no reflection at its front, absorbs 22.4 by direct transitions. With only the radiative loss of a perfect absorber with that gap, a film's efficiency would be 22.6%. That is as uncertain as the absorption near the edge.", "The shift exceeds the gap that it corrects, so the strength of the absorption near the edge is uncertain. Where that absorption is strong, the index is uncertain too, even at long wavelengths. In a magnet one shift for all transitions is crude, and those within an ion's own shell, which colour many such crystals, are missing. Its magnetic order, with its orbitals, has less symmetry than the given structure, and so adds to any difference between polarisations. Domains, or warmth, would average that part out.", "The order of its orbitals, or a slight distortion, splits polarisations that the given structure makes alike, so the spread of the onsets is unsure, and the birefringence may owe something to that order.", "HSE06 can hold up moments and open a false gap in a compound of a 4d or 5d metal that is really a metal, as many ruthenates and molybdates are.", "The remaining notes are on the crystal's structure and ground state.", "A distortion to a lower symmetry strains the crystal by up to 0.7% and shifts atoms by up to 0.04 Å, which is averaged out in the structure that is given.", "Without a U, the gap in r²SCAN of a compound with moments on an open d shell can be several times too narrow.", "The ground state leaves out spin–orbit coupling, which is strong on Rh, and can change or remove the moments, and with them the order and any gap."]}, "run_times": {"this_property": ["HSE06 single point with band energies (22 atoms, 3×3×3 k-mesh, bands at 11 k-points, spin-polarised): 2.6 min on 16 vCPUs (Intel Xeon).", "r²SCAN single point with independent-particle optics (22 atoms, 288 k-points, 144-point k-mesh for the optics, 211 bands, k·p interpolation between the k-points, spin-polarised): 2.1 min on 16 vCPUs (Intel Xeon).", "r²SCAN single point with independent-particle optics (22 atoms, 288 k-points, 1 k-point for the optics, 66 empty bands, spin-polarised): 2.4 min on 16 vCPUs (Intel Xeon).", "Together these used 1.9 vCPU-hours."]}}